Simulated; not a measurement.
{"formula": "HfAu6Al", "space_group": "C2/m", "property": "optical response and colour of a metal", "method": {"name": "r²SCAN", "program": "dft", "known_error": "In our tests on 21 metals, its reflectance near 633 nm missed the measured one by 4 percentage points in the median, but by 19 to 28 in copper, TiN and AuAl₂, and in an earlier test by 38 in VN."}, "notes": ["The spectrum is that of independent particles, without local fields or spin–orbit coupling. The free electrons' damping isn't calculated, but taken as 0.1 eV. The transitions between bands are smeared by 0.1 eV, and their lifetimes, which would smooth peaks and dips, are left out.", "A reflectance is a flat surface's at normal incidence, and the colour is that of its mirror reflection in daylight. They and ε are means over polarisations. The film is free-standing and has that mean ε, and the sunlight is AM1.5G. The sphere is far smaller than the wavelength, and a value for a range is a mean over photon energy.", "r²SCAN puts the filled d bands of Au too high, so any transitions from them begin too low, in a true metal by some tenths of an eV.", "The lowest plasmon is taken as the first energy at which ε₁ rises through zero with an ε₂ under 2, or under 5 if that zero is sharp."], "structure": {"cell": {"a": 9.125, "b": 4.26, "c": 7.903, "beta": 115.24}, "sites": [["Hf", "2a", 0, 0, 0], ["Au", "4i", 0.2337, 0, 0.375], ["Au", "4i", 0.2524, 0, 0.8696], ["Au", "4i", 0.4915, 0, 0.2572], ["Al", "2c", 0, 0, 0.5]], "relaxed_in": "r²SCAN", "starting_structure": "a calculated one from the Alexandria database"}, "values": {"unscreened_plasma_energy_of_free_electrons_eV": 4.03, "least_unscreened_plasma_energy_over_polarisations_eV": 3.17, "polarisation_of_plasmon_and_onset": "in the direction in which the crystal conducts best", "lowest_plasmon_eV": null, "interband_onset_eV": null, "reflectance_percent": {"450 nm": 55, "550 nm": 62, "633 nm": 66, "650 nm": 66}, "permittivity_at_633_nm": {"ε1": -9.3, "ε2": 26}, "interband_ε2": {"0.5 eV": 29, "0.75 eV": 45, "1 eV": 50, "1.25 eV": 55, "1.5 eV": 40, "2 eV": 25, "3 eV": 14, "5 eV": 6.8}, "plasmonic_quality_−ε1/ε2_at_633_nm": 0.35, "colour_CIELAB": {"L*": 83, "a*": 0, "b*": 6, "C*": 6}, "sunlight_absorbed_by_an_opaque_piece_percent": 37, "daylight_through_a_10_nm_film_percent": 20, "width_of_hyperbolic_range_eV": 0.0, "absorption_of_a_small_sphere_in_water_um2_per_um3": {"400 to 700 nm": 15, "700 to 1350 nm": 3.0}, "mean_interband_ε2_from_800_to_2500_nm": 46}, "ground_state": {"method": "r²SCAN", "program": "dft", "energy_above_hull_meV_per_atom": 57, "magnetic_order": "none"}, "notes_on_the_results": {"notes": ["The free electrons' plasma energy is 4.03 eV (4.7 along b, 4.1 at 25° from a and 3.2 at 50° from c). The plasmon is given for light polarised in the direction in which the crystal conducts best. That polarisation's ε₁ first rises through zero at 0.64 eV, but with an ε₂ of 41 that is too damped to count as a plasmon. That polarisation has no plasmon up to 23 eV.", "Up to 8 eV, the mean ε₂ of the transitions between bands has a local peak of 55 at 1.2 eV. For light polarised in the direction in which the crystal conducts best, the ε₂ of the transitions between bands is already over 1 at 0.3 eV, the lowest energy that is looked at, so no onset is given.", "At 633 nm, depending on the polarisation, the reflectance runs from 62 to 68%, a contrast of 6 points.", "The absorption of a small sphere of it in water has no strong, clear peak between 0.5 and 5 eV, but rises to 71 μm² per μm³ by 5 eV. The sphere's plasmon needs ε₁ near −3.5 and a small ε₂.", "From 1.21 eV to 1.82 eV, ε₁ is negative for one polarisation and positive for another, and that is the widest of several such stretches. But to count as hyperbolic it has to be larger in size than ε₂ in both, and no such range is 0.05 eV wide. Within that stretch it comes nearest at 1.34 eV, where ε is −18 + 56i along b and 15 + 47i at 46° from a."]}, "run_times": {"this_property": ["r²SCAN single point with independent-particle optics (8 atoms, 400 k-points, 200-point k-mesh for the optics, 120 bands, k·p interpolation between the k-points): 91 s on 4 vCPUs (AMD EPYC)."]}}